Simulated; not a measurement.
{"formula": "C10H16CdN6NiO2", "space_group": "C2/c", "property": "Bader charges", "method": {"name": "r²SCAN+rVV10, with Bader's analysis of the density", "program": "our DFT code", "known_error": "In our tests on over 100 crystals, our DFT code's and VASP's mean charges of an element differed by 0.01 e in the median, and by about 0.3 e at most, in perchlorates, where our DFT code's match a calculation with all the electrons."}, "notes": ["Sites are numbered by element in the order of the structure's list, and are given only where an element's atoms differ by 0.05 e or more.", "A Bader charge is not an oxidation state: in a salt it's usually smaller, and in an alloy it also counts how the atoms share the space.", "Our own script averages the atoms' charges, and gives any maximum of the density on a bond between two like atoms of a non-metal or metalloid to those atoms.", "The remaining notes are on the crystal's structure and ground state.", "The gap in r²SCAN+rVV10 is typically 20 to 30% too narrow, by our tests."], "structure": {"cell": {"a": 10.858, "b": 10.297, "c": 13.978, "beta": 109.09}, "sites": [["Cd", "4e", 0, 0.1149, 0.25], ["Ni", "4c", 0.25, 0.25, 0], ["C", "8f", 0.0171, 0.4704, 0.5522], ["C", "8f", 0.1373, 0.299, 0.6511], ["C", "8f", 0.1611, 0.1805, 0.0788], ["C", "8f", 0.1791, 0.1282, 0.9024], ["C", "8f", 0.233, 0.1944, 0.6482], ["O", "8f", 0.0969, 0.3619, 0.5549], ["N", "8f", 0.1073, 0.1363, 0.1305], ["N", "8f", 0.1343, 0.0519, 0.8394], ["N", "8f", 0.1528, 0.2464, 0.3698], ["H", "8f", 0.073, 0.4409, 0.9332], ["H", "8f", 0.0688, 0.458, 0.1099], ["H", "8f", 0.0532, 0.256, 0.6663], ["H", "8f", 0.1054, 0.3122, 0.3993], ["H", "8f", 0.186, 0.1789, 0.4256], ["H", "8f", 0.1833, 0.3705, 0.7103], ["H", "8f", 0.1843, 0.1238, 0.5891], ["H", "8f", 0.2365, 0.357, 0.2796]], "relaxed_in": "r²SCAN+rVV10", "starting_structure": "a measured one from the Crystallography Open Database"}, "values": {"mean_charges_e": {"Cd": 1.35, "Ni": 0.77, "C": 0.62, "O": -1.14, "N": -1.33, "H": 0.12}, "charges_of_unlike_sites_e": {"C1": 0.53, "C2": 0.48, "C3": 0.87, "C4": 0.86, "C5": 0.34, "N1": -1.44, "N2": -1.44, "N3": -1.12, "H1": 0.01, "H2": 0.02, "H3": 0.04, "H4": 0.41, "H5": 0.4, "H6": 0.04, "H7": 0.03, "H8": 0.05}, "mean_basin_volumes_Å3": {"Cd": 15.2, "Ni": 12.5, "C": 9.1, "O": 13.0, "N": 18.2, "H": 6.2}}, "ground_state": {"method": "r²SCAN+rVV10", "program": "our DFT code", "energy_above_hull_meV_per_atom": 220, "magnetic_order": "none"}, "notes_on_the_results": {"notes": ["The basins leave out 4% of the cell, where the density is under 0.001 electrons per bohr³."]}, "run_times": {"this_property": ["Our DFT code, r²SCAN+rVV10 single point with Bader charges (72 atoms, 60 k-points): 45 s on 16 vCPUs (AMD EPYC)."]}}